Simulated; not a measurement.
{"formula": "BeSnAsP", "space_group": "Cc", "property": "large polarons", "method": {"name": "r²SCAN, by Fröhlich's model and Feynman's solution of it, from the band masses, the Born charges and the vibrations at Γ", "program": "dft", "known_error": "In our tests on six simple semiconductors and halides, the electrons' coupling lay within 20% of the value that follows from measurements in five (listed by Devreese, arXiv:cond-mat/0004497) and was half of it in CuCl (whose measured phonon we took from memory), and holes, edges of d or f bands and compounds of Pb, Bi or Po weren't tested."}, "notes": ["Spin–orbit coupling is left out. Where an edge is made of the levels of Sn or As, other than s levels, it can change that carrier's mass severalfold, and the other values change with the mass.", "Masses are in electron masses, at the polar phonons' energy from each band edge, and α is the Fröhlich coupling. The model leaves out short-range forces, which can trap a carrier whatever its α.", "Here k is in the reciprocal vectors of the cell that is given."], "caution": "Some of these results are doubtful; see the notes after them.", "structure": {"cell": {"a": 7.8, "b": 7.793, "c": 6.754, "beta": 125}, "sites": [["Be", "4a", 0, 0.1161, 0], ["Sn", "4a", 0.0118, 0.3711, 0.4994], ["As", "4a", 0.354, 0.152, 0.2493], ["P", "4a", 0.406, 0.4002, 0.7498]], "relaxed_in": "r²SCAN", "starting_structure": "a calculated one from the Open Quantum Materials Database"}, "values": {"electron_frohlich_coupling": 0.182, "electron_polaron_binding_meV": 6.5, "electron_polaron_mass_m_e": 0.35, "hole_frohlich_coupling": 0.173, "hole_polaron_binding_meV": 6.2, "hole_polaron_mass_m_e": 0.28, "mean_longitudinal_polar_phonon_meV": 36}, "ground_state": {"method": "r²SCAN", "program": "dft", "energy_above_hull_meV_per_atom": 5, "magnetic_order": "none"}, "notes_on_the_results": {"notes": ["ε∞ is 10.64 and ε₀ is 12.5, and 1/ε∞ − 1/ε₀, as a mean over directions, is 0.0143. The longitudinal polar modes that screen most lie between 17 and 70 meV. One mean stands for them only roughly.", "Electrons, at a point near k = (0.01, 0, 0.35): the conductivity mass is 0.33, and α uses ⟨√m⟩² = 0.37. Summed over the polar modes, α is 0.18, and with a mean phonon of 36 meV the length √(ħ/2mω) is 16.9 Å. The polaron is bound by 6.5 meV, and its mass is 0.35. With the band's anisotropy, the coupling adds to the polaron's mass, to first order, as α = 0.20 would in a round band. By direction and band, the masses run from about 0.23 to 1.3 or more, so one mass stands for them only roughly.", "Holes, at Γ: the conductivity mass is 0.27, and α uses ⟨√m⟩² = 0.35. Summed over the polar modes, α is 0.17, and with a mean phonon of 36 meV the length √(ħ/2mω) is 17.3 Å. The polaron is bound by 6.2 meV, and its mass is 0.28. With the band's anisotropy, the coupling adds to the polaron's mass, to first order, as α = 0.25 would in a round band. By direction and band, the masses run from about 0.075 to 1.1 or more, so one mass stands for them only roughly.", "Each band within 0.12 eV of an edge is calculated out to 0.4 Å⁻¹ from it, and interpolated smoothly between the calculated directions. The conductivity mass is from the carriers' mean squared speed in those bands, by Boltzmann's weights. Their kT is set to two fifths of the phonons' energy, so that a parabolic band's current would be carried at that energy.", "For the coupling and the range of masses, a band is taken as a parabola in each direction, which understates α and the polaron's mass where it flattens further out. Where it doesn't reach the phonons' energy, the parabola is fitted where it comes nearest to that, and is rough. In the coupling, a split-off band counts by its Boltzmann factor at 300 K, or is left out if it's over 0.04 eV away and flat in some direction. A polaron's mass is the conductivity mass times the factor that Feynman's whole solution gives for the ellipsoid that best fits its band.", "With so narrow a calculated gap, ε∞ and a light band's mass can be far off, and the polarons' values with them.", "The remaining notes are on the crystal's structure and ground state.", "At its size, the gap in r²SCAN is typically 20 to 40% too narrow, by our tests, and can be under half the real one."]}, "run_times": {"this_property": ["r²SCAN DFPT Γ-point phonons, permittivity and Born charges with their ground state (8 atoms, 128 k-points, 432-point k-mesh for the density and further k-points of its own for the field's response): 1.9 min on 16 vCPUs (AMD EPYC).", "r²SCAN single point with band energies (8 atoms, 60 k-points, bands at 197 k-points): 15 s on 16 vCPUs (AMD EPYC).", "r²SCAN single point with band energies, 2 runs (8 atoms, 60 k-points): 9 s (bands at 1 k-point) and 24 s (bands at 105 k-points) on 4 vCPUs (AMD EPYC).", "Together these used 36 vCPU-minutes."]}}